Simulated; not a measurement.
{"formula": "Mg5SeS4", "space_group": "I4/mmm", "property": "point defect", "of": {"defect": "S vacancy", "site": ["S", "4e", 0, 0, 0.1018]}, "method": {"name": "DD-RSH-CAM supercell at one k-point, with the atoms held where r²SCAN left them after a search in PBEsol, and corrected for its size", "program": "VASP 6.6.1, with our DFT code for the band gap and the permittivities, and pydefect 0.10.1 for the correction", "known_error": "Seven anion vacancies' levels were 0.2 eV from measured ones on average."}, "notes": ["The remaining notes are on the crystal's structure and ground state.", "The gap in r²SCAN is typically 20 to 30% too narrow, by our tests."], "caution": "Some of these results are doubtful; see the notes after them.", "values": {"host_band_gap_eV": 4.11, "stable_charges": [2, 1, 0], "further_charges_may_be_stable": true, "transition_levels": [{"charges": "+2/+1", "above_valence_band_eV": 2.58, "below_conduction_band_eV": 1.53}, {"charges": "+1/0", "above_valence_band_eV": 2.91, "below_conduction_band_eV": 1.2}]}, "structure": {"cell": {"a": 3.722, "c": 26.274}, "sites": [["Mg", "2a", 0, 0, 0], ["Mg", "4e", 0, 0, 0.2003], ["Mg", "4e", 0, 0, 0.3964], ["Se", "2b", 0, 0, 0.5], ["S", "4e", 0, 0, 0.1018], ["S", "4e", 0, 0, 0.2989]], "relaxed_in": "r²SCAN", "starting_structure": "a calculated one from the Alexandria database"}, "ground_state": {"method": "r²SCAN", "program": "our DFT code", "energy_above_hull_meV_per_atom": 13, "magnetic_order": "none"}, "notes_on_the_results": {"notes": ["Charges from +2 to 0 were calculated, in a supercell of 90 atoms whose images lie 11.2 Å apart. There, at one mean-value k-point, away from Γ, VASP relaxed eight defect structures with PBEsol, and then, with r²SCAN, the best at each charge that the defect held. A relaxation stops, often at its first step in the second functional, once it is predicted to gain under 4 meV more in the first or 8 meV in the second, and that gain is counted. One that runs out of steps may have up to 50 meV left. The size correction (after Kumagai and Oba) uses a static permittivity of 15.5 to 15.9 by axis. Of two sites it is on the one that is lowest at a charge of +2, by 0.22 eV in PBEsol. Its other charges were started only there, and on another site its levels may differ.", "VASP then ran DD-RSH-CAM on three of the defect's structures and on the perfect cell, with the atoms held. Those are the states that were stable in r²SCAN or might become so, and the hybrid hasn't tested any other charge. The valence-band top is the perfect cell's highest level, moved by r²SCAN's step from its k-point to the true top, and the gap of 4.1 eV is DD-RSH-CAM's by our DFT code. DD-RSH-CAM's share of exact exchange falls from 100% at short range to 20% at long range, which is the inverse of the crystal's electronic permittivity, and is half way between at 0.4 Å.", "As the Fermi level rises through the gap, the defect's charge goes from +2 to +1, then 0. (+2/+1) lies 2.58 eV above the valence-band top and 1.53 eV below the conduction-band bottom. (+1/0) lies 2.91 eV above the valence-band top and 1.20 eV below the conduction-band bottom. No negative state was found to be stable in the gap.", "Counting from the valence-band top, the study from r²SCAN's energies, in HSE06's gap of 3.5 eV, has (+2/+1) at 2.23 eV; (+1/0) at 2.63 eV. That puts (+2/+1) 1.28 eV and (+1/0) 0.88 eV below HSE06's conduction-band bottom.", "At a charge of +2, its 6 nearest Mg (at first 2.59 to 2.68 Å away) move about 0.3 Å outwards. At a charge of +1, with one unpaired electron, its 6 nearest Mg (at first 2.59 to 2.68 Å away) move about 0.15 Å outwards. At a charge of 0, its 6 nearest Mg (at first 2.59 to 2.68 Å away) move about 0.05 Å inwards.", "No run was made at a negative charge, since the search stops where PBEsol shows no level of the defect's own for more electrons, so such a state isn't ruled out."]}, "run_times": {"this_property": ["Our DFT code, r²SCAN DFPT permittivity and Born charges with their ground state (10 atoms, 49 k-points, further k-points of its own for the field's response): 30 s on 4 vCPUs (AMD EPYC).", "Our DFT code, RPA@r²SCAN dielectric matrix at one q-point with its ground state (10 atoms, 9 k-points, 759 empty bands, 150 eV screening cutoff): 18 s on 16 vCPUs (AMD EPYC).", "Our DFT code, DD-RSH-CAM single point (10 atoms, 25 k-points): 15 s on 16 vCPUs (AMD EPYC).", "Our DFT code, DD-RSH-CAM's screened stand-in single point with band energies (10 atoms, 25 k-points, bands at 4 k-points): 30 s on 16 vCPUs (AMD EPYC).", "Our DFT code, r²SCAN single point (10 atoms, 49 k-points): 6 s on 4 vCPUs (AMD EPYC).", "Our DFT code, HSE06 single point with band energies (10 atoms, 25 k-points, bands at 4 k-points): 22 s on 16 vCPUs (AMD EPYC).", "Our DFT code, r²SCAN single point with band energies (10 atoms, 144 k-points, bands at 4 k-points): 6 s on 4 vCPUs (AMD EPYC).", "Our DFT code, r²SCAN DFPT Γ-point phonons, permittivity and Born charges with their ground state (10 atoms, 49 k-points, further k-points of its own for the field's response): 23 s on 16 vCPUs (Intel Xeon).", "pydefect, finite-size charge corrections, 9 runs: 2 to 3 s each on 4 vCPUs, summing to 19 s.", "Its runs, timed or not, include those on the perfect crystal, and the semilocal search for the defect's structures."]}}